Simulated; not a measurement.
{"formula": "TlInF3", "space_group": "I4/mmm", "property": "electric field gradients and quadrupole couplings", "method": {"name": "r²SCAN", "program": "dft", "known_error": "In our tests on 74 crystals, 83 quadrupole couplings of various elements lay typically 10% from the measured ones, and within 25% four times in five, though small ones can be far off."}, "notes": ["The gradients are for atoms at rest. Vzz is the tensor's principal value of largest size. A coupling is the size of eQVzz/h, for the isotope's tabulated quadrupole moment Q (Stone, IAEA, INDC(NDS)-0833, 2021). A site's number counts its element's sites in the structure's order.", "Spin–orbit coupling is left out, which can move the gradients at and beside Tl and In. In our tests it moved some heavy elements' by next to nothing, and Bi's in Bi₂Se₃ by over half.", "We haven't compared a gradient at Tl with measurement, so the known error doesn't cover it.", "The remaining notes are on the crystal's structure and ground state.", "Without spin–orbit coupling, the gap in r²SCAN of a halide of Tl or Pb is typically about 10% too narrow."], "caution": "The crystal's structure or ground state is in some doubt; see the notes after the results.", "structure": {"cell": {"a": 4.294, "c": 20.16}, "sites": [["Tl", "4e", 0, 0, 0.1826], ["In", "4e", 0, 0, 0.432], ["F", "4e", 0, 0, 0.3272], ["F", "8g", 0, 0.5, 0.0915]], "relaxed_in": "r²SCAN", "starting_structure": "a guess, made by putting other elements into another crystal's structure, and relaxing or resizing it with learned potentials"}, "values": {"sites": {"Tl": {"Vzz_1e21_V_per_m2": -2.1, "asymmetry": 0.0}, "In": {"Vzz_1e21_V_per_m2": -21.5, "asymmetry": 0.0, "Vzz_axis": "along c (towards a neighbouring F)", "isotope": "115In", "quadrupole_coupling_size_MHz": 401, "highest_NQR_line_MHz": 66.8}, "F1": {"Vzz_1e21_V_per_m2": 6.97, "asymmetry": 0.0}, "F2": {"Vzz_1e21_V_per_m2": 7.57, "asymmetry": 0.2}}}, "ground_state": {"method": "r²SCAN", "program": "dft", "energy_above_hull_meV_per_atom": 0, "magnetic_order": "none"}, "notes_on_the_results": {"notes": ["By Löwdin's projections, In's p orbital along the axis of Vzz holds 0.57 electrons, and the two across it 0.29 each on average. These counts move charge from anions to cations, so they compare only between sites with like neighbours, and to about 0.03 electron. In our tests such counts followed large changes of a gradient, but not always those of about 10%.", "The remaining notes are on the crystal's structure and ground state.", "Learned potentials relaxed some other structures of this formula and put them higher, and DFT didn't calculate them, so one may still be lower."]}, "run_times": {"this_property": ["r²SCAN single point with electric field gradients (10 atoms, 243 k-points): 8 s on 4 vCPUs (AMD EPYC).", "r²SCAN single point (10 atoms, 243 k-points): 10 s on 4 vCPUs (AMD EPYC).", "Together these used 72 vCPU-seconds."]}}